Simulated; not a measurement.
{"formula": "Ba3Tb2IrO9", "space_group": "P-3m1", "property": "Bader charges", "method": {"name": "r²SCAN, with Bader's analysis of the density", "program": "our DFT code", "known_error": "In our tests on ten compounds of lanthanides with 4f in the core, our DFT code's charge on the lanthanide was 0.03 to 0.08 e higher than VASP's, and no other element's differed by more."}, "notes": ["Sites are numbered by element in the order of the structure's list, and are given only where an element's atoms differ by 0.05 e or more.", "A Bader charge is not an oxidation state: in a salt it's usually smaller, and in an alloy it also counts how the atoms share the space.", "Our own script averages the atoms' charges, and gives any maximum of the density on a bond between two like atoms of a non-metal or metalloid to those atoms.", "The values leave out spin–orbit coupling.", "The remaining notes are on the crystal's structure and ground state.", "Tb is calculated as trivalent, with its 4f electrons held in the core, so their moment and levels are left out. Its PAW file is pslibrary's, regenerated with an added f projector that was set by agreement with VASP.", "Tb's filled 4f level can really lie above the anions' bands, and narrow the gap greatly.", "With spin–orbit coupling a gap in r²SCAN is usually too narrow, so it needn't be nearer the real one than the gap without.", "The ground state's values with spin–orbit coupling are our DFT code's without it, plus the changes that VASP finds in r²SCAN, since our DFT code can't add it with our PAW files that hold 4f electrons in the core.", "The magnetic orders were compared without spin–orbit coupling, which is strong on Ir, and can change which is lowest.", "r²SCAN can choose the wrong magnetic order, or give one to a crystal that really has none."], "caution": "The crystal's structure or ground state is in some doubt; see the notes after the results.", "values": {"mean_charges_e": {"Ba": 1.59, "Tb": 2.13, "Ir": 2.31, "O": -1.26}, "charges_of_unlike_sites_e": {"O1": -1.42, "O2": -1.18}, "mean_basin_volumes_Å3": {"Ba": 23.7, "Tb": 13.2, "Ir": 10.4, "O": 14.0}}, "structure": {"cell": {"a": 6.055, "c": 7.363}, "sites": [["Ba", "1a", 0, 0, 0], ["Ba", "2d", "1/3", "2/3", 0.3161], ["Tb", "2d", "1/3", "2/3", 0.8266], ["Ir", "1b", 0, 0, 0.5], ["O", "3e", 0.5, 0, 0], ["O", "6i", 0.1513, 0.8487, 0.6495]], "relaxed_in": "r²SCAN", "starting_structure": "a guess, made by putting other elements into another crystal's structure, and relaxing or resizing it with learned potentials"}, "ground_state": {"method": "r²SCAN", "program": "our DFT code", "energy_above_hull_meV_per_atom": 0, "magnetic_order_without_4f_moments": "antiferromagnetic"}, "notes_on_the_results": {"notes": ["The remaining notes are on the crystal's structure and ground state.", "The ground state's band edges weren't searched for again with spin–orbit coupling, so its gap with that may be too wide.", "Without a U, the gap in r²SCAN of a compound with moments on an open d shell can be several times too narrow."]}, "run_times": {"this_property": ["Our DFT code, r²SCAN single point with Bader charges (30 atoms, 72 k-points, spin-polarised): 54 s on 16 vCPUs (Intel Xeon)."]}}